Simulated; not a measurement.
{"formula": "V3Sn", "space_group": "Pm-3n", "property": "relaxed structure and ground state", "method": {"name": "PBE+D3", "program": "dft", "in_general": "The crystal is relaxed with density functional theory in a plane-wave PAW code, using PBE+D3, with spin. That is PBE, a GGA functional, with the D3(BJ) correction for dispersion forces. DFT starts from a learned potential's guess (PET-MAD or PET-OMat) where that lies near the starting structure, and from the starting structure too where the guess goes far. A few collinear magnetic orders are tried wherever a moment survives, and the relaxation keeps the starting symmetry unless such an order lowers it. All this is at 0 K, for perfectly ordered crystals, without zero-point energy, spin–orbit coupling or a Hubbard U."}, "structure": {"cell": {"a": 4.894}, "sites": [["V", "6c", 0.25, 0, 0.5], ["Sn", "2a", 0, 0, 0]], "relaxed_in": "PBE+D3", "starting_structure": "a measured one from the Crystallography Open Database", "before_relaxation": {"space_group": "Pm-3n", "cell": {"a": 4.97}, "sites": [["V", "6c", 0.25, 0, 0.5], ["Sn", "2a", 0, 0, 0]]}}, "values": {"volume_Å3_per_atom": 14.65, "density_g_per_cm3": 7.69, "formation_energy_eV_per_atom": -0.09, "band_gap_eV": 0.0, "magnetic_order": "none"}, "measured": ["Measured at an unlisted temperature: a = 4.970 Å (Kanematsu, Transactions of the Japan Institute of Metals, 1986; COD 1540204). The relaxed volume is 4.5% smaller."], "notes_on_the_results": {"notes": ["Relaxed V₃Sn: space group Pm-3n, 8 atoms in the primitive cell, 14.65 Å³ per atom, 7.69 g/cm³", "Neighbours: V has 10 V (2 at 2.45 and 8 at 3.00 Å) and 4 Sn at 2.74 Å. Sn has 12 V at 2.74 Å [icosahedron].", "Formation energy: −0.090 eV per atom, from bcc V (space group Im-3m) and white Sn (space group I4_1/amd; PBE+D3 puts this form 49 meV per atom lower than grey Sn).", "Magnetism: no moments. No lower state came from starting with parallel or opposed spins.", "Band gap (PBE+D3): none, so it is a metal. The density of states at the Fermi level, averaged over about 0.1 eV, is 1.72 per eV per atom."]}, "run_times": {"this_calculation": ["PBE+D3 single point, 11 runs: from 3 s (8 atoms, 250 k-points, light settings) to 13 s (8 atoms, 7×7×7 k-mesh, spin-polarised, light settings) on 4 vCPUs (AMD EPYC), summing to 81 s.", "PBE+D3 single point, 2 runs (16 atoms, 250 k-points, spin-polarised, light settings): 11 to 13 s each on 16 vCPUs (Intel Xeon).", "PBE+D3 relaxation (8 atoms, 500 k-points, 5 steps): 9 s on 4 vCPUs (AMD EPYC).", "PBE+D3 single point with band energies, 2 runs (8 atoms, 500 k-points, bands at 85 k-points): 9 to 10 s each on 4 vCPUs (AMD EPYC).", "s-dftd3, D3 dispersion energies at several volumes (8 atoms): 1 s on 4 vCPUs (AMD EPYC).", "Together these used 14 vCPU-minutes."]}}